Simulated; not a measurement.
{"formula": "C7H9AuN4S2", "space_group": "P-1", "property": "relaxed structure and formation energy", "method": {"name": "r²SCAN+rVV10", "program": "dft", "known_error": "On molecular and organic crystals with hydrogen in our tests, none with a Hubbard U, it put 14 formation energies 0.1 eV per atom below their measured enthalpies, and made volumes 5% too small, on average. Its competing phases and elements may have used any of our builds. Put on one zero, their energies agreed within 0.13 meV per atom in nine of ten, but about one magnetic run in fifty ended in another state."}, "notes": ["The values with spin–orbit coupling rest on a further run, with no atom moved. All the others leave it out.", "The hull is built from a list of measured and predicted phases of these elements, in the same method. Most of those were relaxed by a learned potential and then loosely by DFT, which in a few left the potential's cell as it was.", "In our tests the cohesive energies of 22 transition metals missed by 0.4 eV per atom on average, and a compound carries its elements' errors in proportion.", "The formation energy leaves out zero-point energy, which matters with so much hydrogen.", "The cohesive energy is relative to free atoms, and not to free molecules.", "An organic compound can lie far above the hull and still keep, since its bonds change only over high barriers.", "The groups are judged by their atoms' distances, and leave out bonds to metals.", "A label such as Au1 counts that element's sites, in the structure's order.", "The formation energy is relative to fcc Au, graphite, N₂ molecules, H₂ molecules and orthorhombic S₈.", "Our list of phases has no other structure of this formula, so none was compared.", "In a crystal of molecules, the gap in r²SCAN+rVV10 was typically 35 to 45% narrower than by G₀W₀ in our tests.", "With spin–orbit coupling a gap in r²SCAN+rVV10 is usually too narrow, so it needn't be nearer the real one than the gap without."], "values": {"formation_energy_eV_per_atom": 0.009, "energy_above_hull_meV_per_atom": 226, "cohesive_energy_eV_per_atom": 4.52, "band_gap_eV": 2.75, "gap_is_direct": false, "least_direct_gap_eV": 2.97, "density_g_per_cm3": 2.5, "volume_Å3_per_atom": 11.85, "magnetic_order": "none", "formation_energy_with_spin_orbit_eV_per_atom": 0.011, "band_gap_with_spin_orbit_eV": 2.63, "least_direct_gap_with_spin_orbit_eV": 2.84, "covalent_groups_of_non_metals_per_formula_unit": {"CNS": 2, "C5H9N2": 1}, "dimensions_of_bonding": 0, "is_polar": false, "nearest_neighbours_Å": {"C–H": 1.08, "C–N": 1.17, "C–S": 1.66, "Au–S": 2.31}, "neighbours": {"Au1 and Au2": "2 S at 2.31 to 2.32 Å (180° apart)", "C1 and C5": "1 N at 1.17 Å and 1 S at 1.66 Å (N–C–S 178°)", "C2 and C6": "3 H at 1.09 Å and 1 N at 1.45 to 1.46 Å", "C3": "1 H at 1.08 Å and 2 N at 1.33 Å (N–C–N 108°)", "C4 and C7": "1 H at 1.08 Å, 1 C at 1.36 Å and 1 N at 1.38 Å (C–C–N 107°)", "N1 and N3": "1 C at 1.17 Å", "N2 and N4": "3 C at 1.33 to 1.46 Å", "H1, H2, H3, H4, H5, H6, H7, H8 and H9": "1 C at 1.08 to 1.09 Å", "S1 and S2": "1 C at 1.66 Å and 1 Au at 2.31 to 2.32 Å (C–S–Au 99 to 100°)"}, "shortest_distances_of_other_pairs_Å": {"Au–Au": 3.06}, "lowest_mixture_of_other_formulas": [{"formula": "(NH4)2S", "space_group": "Fm-3m", "share_of_atoms": 0.379, "formation_energy_eV_per_atom": -0.377, "structure_is_from": "OQMD"}, {"formula": "C3H6N6", "space_group": "P2_1/c", "share_of_atoms": 0.254, "formation_energy_eV_per_atom": -0.23}, {"formula": "C", "share_of_atoms": 0.254}, {"formula": "AuS", "space_group": "C2/m", "share_of_atoms": 0.087, "formation_energy_eV_per_atom": -0.089, "structure_is_from": "our own calculations"}, {"formula": "(NH4)2S5", "space_group": "P2_1/c", "share_of_atoms": 0.027, "formation_energy_eV_per_atom": -0.3, "structure_is_from": "the Materials Project"}], "energy_above_that_mixture_meV_per_atom": 226}, "measured": ["The calculation began from the structure of COD 4512699 (Aoyagi et al., Crystal Growth & Design, 2015, doi:10.1021/cg501792m).", "Measured: volume 12.32 Å³/atom (100 K, diffraction).", "Measured: volume 12.39 Å³/atom (100 K, diffraction)."], "structure": {"cell": {"a": 6.115, "b": 8.101, "c": 11.398, "alpha": 77.13, "beta": 82.03, "gamma": 88.93}, "sites": [["Au", "1a", 0, 0, 0], ["Au", "1d", 0.5, 0, 0], ["C", "2i", 0.039, 0.3569, 0.839], ["C", "2i", 0.0601, 0.8035, 0.4728], ["C", "2i", 0.1722, 0.279, 0.3264], ["C", "2i", 0.3253, 0.3189, 0.4822], ["C", "2i", 0.3725, 0.9983, 0.7483], ["C", "2i", 0.4574, 0.4092, 0.156], ["C", "2i", 0.4675, 0.3794, 0.3792], ["N", "2i", 0.0724, 0.4111, 0.734], ["N", "2i", 0.1425, 0.2572, 0.4469], ["N", "2i", 0.2349, 0.9285, 0.7155], ["N", "2i", 0.3683, 0.3533, 0.2836], ["H", "2i", 0.0183, 0.8954, 0.394], ["H", "2i", 0.0551, 0.2413, 0.2745], ["H", "2i", 0.1658, 0.86, 0.5229], ["H", "2i", 0.1421, 0.6969, 0.4422], ["H", "2i", 0.3346, 0.3136, 0.5765], ["H", "2i", 0.4604, 0.5475, 0.1316], ["H", "2i", 0.37, 0.5637, 0.6362], ["H", "2i", 0.3761, 0.6387, 0.8591], ["H", "2i", 0.3521, 0.3601, 0.1017], ["S", "2i", 0.0121, 0.7119, 0.0112], ["S", "2i", 0.4257, 0.904, 0.2094]], "relaxed_in": "r²SCAN+rVV10", "before_relaxation": {"source": "a measured one from the Crystallography Open Database", "space_group": "P-1", "cell": {"a": 6.355, "b": 8.189, "c": 11.304, "alpha": 77.93, "beta": 82.17, "gamma": 89.56}, "sites": [["Au", "1a", 0, 0, 0], ["Au", "1d", 0.5, 0, 0], ["C", "2i", 0.0485, 0.3577, 0.8456], ["C", "2i", 0.064, 0.7953, 0.4717], ["C", "2i", 0.1603, 0.2807, 0.3274], ["C", "2i", 0.3132, 0.3231, 0.4811], ["C", "2i", 0.3741, 0.9985, 0.7448], ["C", "2i", 0.4364, 0.4004, 0.1521], ["C", "2i", 0.451, 0.3775, 0.3771], ["N", "2i", 0.0996, 0.4157, 0.7454], ["N", "2i", 0.1326, 0.2628, 0.4476], ["N", "2i", 0.2438, 0.9342, 0.7101], ["N", "2i", 0.3508, 0.3509, 0.281], ["H", "2i", 0.0435, 0.7968, 0.3889], ["H", "2i", 0.0616, 0.249, 0.2823], ["H", "2i", 0.0994, 0.9061, 0.4792], ["H", "2i", 0.1776, 0.7219, 0.4933], ["H", "2i", 0.3342, 0.328, 0.5601], ["H", "2i", 0.3464, 0.482, 0.1115], ["H", "2i", 0.4129, 0.5782, 0.6284], ["H", "2i", 0.4233, 0.5525, 0.8557], ["H", "2i", 0.4426, 0.3044, 0.1155], ["S", "2i", 0.0299, 0.7191, 0.005], ["S", "2i", 0.4297, 0.9037, 0.2081]]}}, "notes_on_the_results": {"notes": ["DFT reaches this structure both by itself and after a learned potential has taken the relaxation's first steps. No distortion of lower symmetry was looked for, except any that an order of spins or orbitals brings, so the crystal may be unstable against one.", "The strongest bonds, judged by their lengths, form separate C₅H₉N₂ and AuC₂N₂S₂ groups, and the shortest contact between those is N–H at 2.23 Å. Between atoms other than H it is C–N at 2.90 Å.", "No moments survive from a start with parallel spins.", "The band gap is indirect, from the zone-boundary point k = (0, 0.5, 0.5) to a point near k = (0.37, 0.03, −0.04). The least direct gap lies at Γ. Here k is in the reciprocal axes of the conventional cell."]}, "run_times": {"relaxation_and_ground_state": ["The learned potential PET-MAD, first guess at the structure, which DFT may not use (46 atoms): 39 s on 4 vCPUs (AMD EPYC).", "r²SCAN+rVV10 single point, 3 runs (46 atoms): from 10 s (12 k-points) to 13 s (20 k-points, spin-polarised) on 16 vCPUs, summing to 36 s.", "r²SCAN+rVV10 relaxation, 4 runs (46 atoms): from 10 s (20 k-points, 2 steps) to 46 s (20 k-points, 14 steps) on 16 vCPUs (AMD EPYC), summing to 99 s.", "r²SCAN+rVV10 single point with band energies, 4 runs (46 atoms, 20 k-points): from 9 s (bands at 15 k-points) to 21 s (bands at 82 k-points) on 16 vCPUs (AMD EPYC), summing to 58 s.", "r²SCAN+rVV10+SOC single point with band energies, 2 runs (46 atoms, 12 k-points): 30 s (with a search for the band edges over many further k-points) and 33 s (bands at 13 k-points) on 16 vCPUs.", "Together these used 71 vCPU-minutes."]}}